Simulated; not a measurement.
{"formula": "Ba4Cu3SnO9", "space_group": "Pm-3n", "property": "phonon spectrum", "method": {"name": "harmonic phonons by finite displacements in r²SCAN", "program": "The DFT code for the forces and phonopy 4.13 for the interpolation, with our own scripts for the force constants and sums", "known_error": "In our tests of r²SCAN on magnetic insulators, mostly with a U, the highest optical frequency at Γ, without any longitudinal shift, was typically 1% from the measured one and at worst 35% (17 crystals), and the entropy, which lacks the spins' part, up to 22% too low (4)."}, "notes": ["The force constants are from frozen waves at 6 distinct wavevectors, on a superlattice that is at least 15 Å across.", "Its magnetic state has less symmetry than its space group, as has any distortion that comes with it, which can split modes, and where it makes two kinds of one named point, the softer is listed.", "The LO–TO splitting is from Born charges and ε∞ found by perturbation theory with PBEsol+U, on the crystal as relaxed in PBEsol+U, with a U of 7 eV on Cu, so the longitudinal modes and the highest frequency are less sure than the rest.", "The sums over the modes are given whether or not the crystal survives to each temperature, and leave out anharmonicity, thermal expansion and the spins' part.", "An instability between the calculated wavevectors could be missed, as could a weak one to a uniform strain.", "The Debye temperature is that of a Debye spectrum with the same mean frequency, and can lie far from the usual one, which rests on the sound waves.", "The dispersion's lines are in the reciprocal axes of the conventional cell, and run from Γ up to the wave that doubles the primitive cell. A point with * is interpolated, which is least sure for the lowest branches, and can make a real mode imaginary. At ζ = 0 the longitudinal modes have their shift for that direction. The moments make some equivalent directions unlike. Each line is only one of those, and its indices don't say which. Only the lowest and the highest modes are listed, and … stands for the rest.", "The values leave out spin–orbit coupling.", "The remaining notes are on the crystal's structure and ground state.", "r²SCAN can choose the wrong magnetic order, or give one to a crystal that really has none."], "caution": "The crystal's structure or ground state is in some doubt; see the notes after the results.", "values": {"has_imaginary_modes": false, "highest_frequency_cm-1": 687, "optical_frequencies_at_gamma_cm-1": [82, 82, 82, 83, 83, 96, 96, 96, 103, 103, 103, 111, 113, 113, 113, 128, 128, 128, 129, 129, 129, 140, 140, 144, 144, 144, 151, 151, 151, 157, 157, 157, 164, 174, 174, 175, 180, 180, 180, 180, 180, 180, 226, 226, 226, 231, 231, 232, 244, 244, 245, 248, 248, 248, 248, 248, 250, 258, 258, 259, 269, 269, 270, 289, 289, 290, 304, 304, 305, 315, 315, 315, 333, 333, 333, 353, 355, 384, 384, 384, 388, 388, 388, 394, 448, 449, 449, 545, 546, 557, 564, 577, 577, 578, 580, 580, 580, 668, 668], "frequencies_at_zone_boundary_cm-1": {"X": [54, 54, 62, 62, 83, 83, 93, 93, 93, 93, 100, 100, 102, 102, 115, 115, 117, 117, 117, 117, 118, 118, 125, 126, 143, 143, 146, 146, 150, 150, 150, 150, 161, 162, 166, 166, 180, 180, 187, 187, 189, 189, 201, 201, 202, 202, 208, 208, 215, 215, 238, 239, 241, 241, 245, 247, 247, 247, 252, 252, 253, 253, 266, 269, 269, 270, 294, 295, 303, 304, 312, 312, 313, 314, 330, 331, 360, 362, 362, 364, 369, 370, 372, 373, 396, 397, 402, 404, 448, 449, 538, 540, 551, 552, 578, 579, 579, 579, 603, 605, 675, 675], "M": [71, 71, 73, 76, 80, 81, 81, 82, 90, 96, 101, 101, 106, 106, 110, 113, 114, 114, 115, 116, 122, 122, 137, 139, 139, 147, 148, 148, 149, 156, 156, 158, 159, 165, 175, 175, 175, 176, 182, 191, 198, 204, 204, 204, 205, 207, 209, 209, 211, 211, 212, 220, 234, 236, 237, 241, 243, 244, 248, 251, 253, 254, 260, 268, 270, 280, 289, 302, 303, 306, 308, 309, 312, 314, 329, 333, 359, 363, 364, 368, 369, 369, 376, 389, 394, 396, 406, 406, 414, 450, 520, 520, 544, 546, 577, 578, 586, 587, 594, 613, 681, 682], "R": [89, 89, 89, 89, 89, 89, 94, 94, 95, 95, 100, 100, 100, 100, 100, 100, 108, 108, 108, 108, 108, 108, 136, 136, 154, 154, 154, 154, 154, 154, 171, 171, 171, 171, 172, 172, 189, 189, 190, 190, 190, 190, 200, 200, 200, 200, 210, 210, 210, 210, 210, 210, 214, 214, 243, 243, 243, 243, 244, 244, 263, 263, 263, 263, 264, 264, 301, 301, 302, 302, 314, 314, 314, 314, 315, 315, 346, 346, 382, 382, 382, 382, 383, 383, 410, 410, 410, 410, 411, 411, 519, 519, 520, 520, 588, 588, 590, 590, 590, 590, 687, 687]}, "dispersion_cm-1": {"(ζ, 0, 0)": {"ζ = 0": [0, 0, 0, 82, 82, 82, 83, 83, 96, 96, 96, 103, 103, 103, 111, 113, 113, 114, 128, 128, 129, 129, 129, "…", 580, 580, 618, 668, 668], "ζ = 1/4*": [30, 30, 57, 79, 79, 82, 83, 87, 92, 92, 95, 102, 102, 107, 113, 113, 113, 117, "…", 580, 591, 613, 672, 672], "ζ = 1/2": [54, 54, 62, 62, 83, 83, 93, 93, 93, 93, 100, 100, 102, 102, 115, 115, 117, 117, 117, "…", 579, 603, 605, 675, 675]}, "(ζ, ζ, 0)": {"ζ = 0": [0, 0, 0, 82, 82, 82, 83, 83, 96, 96, 96, 103, 103, 103, 111, 113, 113, 114, 128, 128, 129, 129, 129, "…", 580, 580, 618, 668, 668], "ζ = 1/4*": [41, 43, 76, 79, 81, 82, 84, 86, 88, 89, 97, 100, 102, 108, 110, "…", 590, 592, 609, 675, 676], "ζ = 1/2": [71, 71, 73, 76, 80, 81, 81, 82, 90, 96, 101, 101, 106, 106, 110, 113, 114, 114, 115, 116, "…", 587, 588, 589, 609, 682, 682]}, "(ζ, ζ, ζ)": {"ζ = 0": [0, 0, 0, 82, 82, 82, 83, 83, 96, 96, 96, 103, 103, 103, 111, 113, 113, 113, 128, 128, 129, 129, 129, "…", 580, 580, 618, 668, 668], "ζ = 1/4*": [53, 53, 82, 82, 82, 83, 88, 88, 90, 92, 92, 99, 105, 105, 112, 112, 112, 113, "…", 593, 595, 605, 678, 679], "ζ = 1/2": [89, 89, 89, 89, 89, 89, 95, 95, 95, 95, 100, 100, 100, 100, 100, 100, 108, 108, 108, 108, 108, 108, 136, 136, 154, 154, 154, 154, 154, 154, 171, 171, 171, 171, 172, 172, 189, 189, "…", 520, 520, 588, 588, 590, 590, 590, 590, 687, 687]}}, "density_of_states": {"bin_width_cm-1": 40, "percent_of_modes": [0, 3, 16, 12, 10, 10, 12, 8, 4, 9, 2, 1, 0, 4, 5, 1, 1, 1]}, "mean_frequency_cm-1": 261, "mean_frequency_by_element_cm-1": {"Ba": 113, "Cu": 211, "Sn": 212, "O": 348}, "debye_temperature_of_the_mean_frequency_K": 500, "widest_gap_cm-1": 55, "branch_groups": [{"branches": 66, "range_cm-1": [0, 280], "kinetic_energy_percent": {"Ba": 36, "O": 33, "Cu": 22}}, {"branches": 24, "range_cm-1": [288, 464], "kinetic_energy_percent": {"O": 86, "Cu": 11}}, {"branches": 4, "range_cm-1": [519, 564], "kinetic_energy_percent": {"O": 94}}, {"branches": 6, "range_cm-1": [577, 618], "kinetic_energy_percent": {"O": 94}}, {"branches": 2, "range_cm-1": [668, 687], "kinetic_energy_percent": {"O": 96}}], "zero_point_energy_meV_per_atom": 48.5, "vibrational_free_energy_meV_per_atom": {"50 K": 48, "100 K": 46, "200 K": 33, "298 K": 11, "600 K": -97, "1000 K": -297}, "vibrational_entropy_J_per_K_mol_atoms": {"50 K": 1.9, "100 K": 7.2, "200 K": 17.6, "298 K": 25.6, "600 K": 41.6, "1000 K": 54.0}, "isochoric_heat_capacity_J_per_K_mol_atoms": {"50 K": 4.4, "100 K": 11.2, "200 K": 18.5, "298 K": 21.4, "600 K": 23.9, "1000 K": 24.6}, "isochoric_specific_heat_at_298_K_J_per_g_K": 0.363, "mean_on_site_force_constant_N_per_m": {"Ba": 116, "Cu": 200, "Sn": 383, "O": 134}, "rms_displacement_along_one_axis_at_298_K_Å": {"Ba": 0.076, "Cu": 0.07, "Sn": 0.056, "O": 0.09}, "rms_displacement_along_one_axis_at_0_K_Å": {"Ba": 0.035, "Cu": 0.039, "Sn": 0.029, "O": 0.061}}, "structure": {"cell": {"a": 7.978}, "sites": [["Ba", "8e", 0.25, 0.25, 0.25], ["Cu", "6b", 0, 0.5, 0.5], ["Sn", "2a", 0, 0, 0], ["O", "6c", 0.25, 0, 0.5], ["O", "12f", 0.2598, 0, 0]], "relaxed_in": "r²SCAN", "starting_structure": "a calculated one from the Materials Project"}, "ground_state": {"method": "r²SCAN", "program": "dft", "energy_above_hull_meV_per_atom": 35, "magnetic_order": "antiferromagnetic"}, "notes_on_the_results": {"notes": ["The optical frequencies at Γ are without the shift of the longitudinal modes, which takes none above the highest.", "The zone's boundary is listed only where a wave doubles the cell. The softest mode there has 64% of its kinetic energy on Ba, 14% on Cu and 14% on O, and moves the atoms mostly across the wavevector.", "The forces are those of its calculated antiferromagnetic order at 0 K.", "The remaining notes are on the crystal's structure and ground state.", "Without a U, the gap in r²SCAN of a compound with moments on an open d shell can be several times too narrow."]}, "run_times": {"this_property": ["r²SCAN single point, 82 runs (spin-polarised): from 61 s (34 atoms, 128 k-points) to 7.3 min (68 atoms, 64 k-points) on 16 vCPUs (AMD EPYC), summing to 5.8 h.", "PBEsol+U single point, 2 runs (34 atoms, 3×3×3 k-mesh, spin-polarised): 33 to 38 s each on 4 vCPUs (AMD EPYC).", "PBEsol+U single point, 2 runs (34 atoms, spin-polarised): 30 s (5×5×5 k-mesh) and 39 s (128 k-points) on 16 vCPUs (AMD EPYC).", "PBEsol+U search for the lowest filling of the orbitals (34 atoms, 8 k-points, spin-polarised, light settings): 71 s on 4 vCPUs (AMD EPYC).", "PBEsol+U relaxation (34 atoms, 36 k-points, spin-polarised, 5 steps): 28 s on 16 vCPUs (AMD EPYC).", "PBEsol+U single point with band energies, 2 runs (34 atoms, 5×5×5 k-mesh, spin-polarised): 47 s (bands at 26 k-points) and 65 s (bands at 84 k-points) on 16 vCPUs (AMD EPYC).", "PBEsol+U DFPT permittivity and Born charges with their ground state (34 atoms, 5×5×5 k-mesh, further k-points of its own for the field's response, spin-polarised): 8.0 min on 16 vCPUs (AMD EPYC).", "phonopy, phonon spectrum and thermal properties from given force constants (34 atoms): 3 s on 4 vCPUs (AMD EPYC).", "phonopy, phonon density of states from given force constants (34 atoms): 2 s on 4 vCPUs (AMD EPYC).", "phonopy, phonon dispersion from given force constants (34 atoms): 2 s on 4 vCPUs (AMD EPYC).", "Together these used 96 vCPU-hours."]}}